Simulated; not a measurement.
{"material": "amorphous SiO₂/largely crystalline HfO₂ with an oxide layer of 75% Sn and 25% La", "family": "dipole layers between amorphous silica and largely crystalline hafnia", "design": {"dopant": "Sn", "codopant": "La", "share": 25}, "added_cations_1e14_per_cm2": {"La": 1.81, "Sn": 5.44}, "method": "Learned potentials made this structure. NEP89 quenched the two films, and PET-MAD relaxed them, and then, with every mass set to 25 u, melted the middle of the stack at 5000 K, held it at 3200 K for 4.5 ps, cooled it to 1400 K in 9 ps and then to 100 K, and relaxed it. r²SCAN at 500 eV (PAW, Γ point, dipole correction) then relaxed it for up to 12 steps, towards 0.12 eV/Å. Atoms tagged 0 stayed where the potentials put them, and those tagged 2 moved as one body. The undoped stacks' and crystalline oxides' values were calculated beforehand in the DFT code, with the same PAW files. A threshold shift is the vacuum step of a blank, which is the same stack with a layer of HfO₂, less this stack's.", "check_against_measurements": "This method missed its check: for six elements, differences between mean shifts were 0.32 V off, where 0.25 was allowed and predicting no change gives 0.44. That supports a large change's direction, and not its size. The other quantities are unchecked. No measured shift was compared for Sn.", "limits": "There is no silicon channel, gate metal or fixed charge, and the layer was put at the interface by hand. The potentials have no explicit long-range electrostatics. PET-MAD's energies favour large dipoles more than r²SCAN's do, so it probably exaggerates differences between layers. The slab's free faces can set its gap. The melt's height is fixed by an assumed volume for each oxide, which the added thickness mostly repeats.", "note": "This is one small glass. Its step scatters from glass to glass by 0.6 to 1.2 V, depending on the layer, so only the mean of many is a prediction. A state's shares are as the DFT code divides it among the atoms, and another division would give other shares.", "zero_of_the_shifts": "The blank only adds HfO₂ to HfO₂, which should shift nothing, yet its vacuum step lies 0.26 ± 0.05 V from that of the stack with no layer, for an unknown cause. So the zero of these shifts is unsure by about that much, and those from the blank were mostly more negative than the measured ones. This layer's mean shift is negative from the blank and positive from the stack with no layer, so the calculation doesn't show which way it moves a threshold.", "threshold_shift_of_all_cells_V": {"mean": -0.218, "standard_error": 0.074, "cells": 124, "mean_from_the_stack_with_no_layer": 0.048}, "r2SCAN": {"vacuum_step_hafnia_less_silica_eV": -1.485, "slab_gap_eV": 2.848, "highest_filled_state_shares": {"Si": 0.0, "O": 0.95, "Hf": 0.04, "Sn": 0.01, "La": 0.0}, "lowest_empty_state_shares": {"Si": 0.03, "O": 0.56, "Hf": 0.04, "Sn": 0.36, "La": 0.02}, "threshold_shift_V": 0.089, "largest_force_left_eV_per_angstrom": 0.063, "dopants": {"La": {"effective_coordination_number": 6.14, "oxygen_bond_angstrom": 2.43, "share_of_its_oxygens_on_Si": 0.09, "share_of_its_oxygens_on_Hf": 0.82}, "Sn": {"effective_coordination_number": 5.27, "oxygen_bond_angstrom": 2.048, "share_of_its_oxygens_on_Si": 0.17, "share_of_its_oxygens_on_Hf": 0.9}}, "Si_O_Si_bridges": 44, "oxygens_on_one_Si": 8, "O_O_bonds": 0}, "structure_from_the_learned_potentials": {"cell_angstrom": [10.5, 10.5, 29.0], "elements": "Si O O Si O O O O O O O O O O Si O O O O Si O Si O Si O O O Si O O Si O Si Si O O O O O Si O O Si Si Si Si Si O O O O O O Si Si O O O Si Si Si Si O O O O O O Si Si O O O O Hf O O Hf Hf O O Hf O O O O O Hf Hf O O Hf Hf O O Hf O O O O O Hf O O O Hf Hf Hf O O Hf O O O Hf O O O O O O O O Hf O Hf Hf Hf Hf O O O O O O O O Hf Hf Hf Hf O O O Sn O O La O O O O Sn O O O O O O Sn Sn O O Sn La O Sn", "tags": "10011111001101001000000010101101100110010001010000011001001111001111100122122122222111111222112121112121222112121222112211221121211122121222111111111111111111111111111", "positions_angstrom": [[4.886, 5.173, 9.611], [6.033, 1.217, 6.154], [3.886, 8.082, 8.47], [1.689, 5.142, 10.472], [2.938, 8.706, 11.918], [1.481, 3.18, 15.915], [10.084, 0.481, 9.835], [5.868, 3.927, 10.115], [4.447, 2.524, 7.881], [1.002, 2.716, 5.117], [3.739, 2.519, 12.396], [7.598, 2.661, 11.588], [8.086, 0.843, 7.84], [1.54, 8.129, 9.613], [3.244, 1.565, 8.41], [6.092, 9.52, 7.686], [1.504, 6.478, 11.457], [9.304, 9.105, 7.889], [6.905, 5.936, 5.883], [1.547, 9.244, 5.721], [5.449, 5.414, 8.133], [9.769, 4.477, 8.35], [0.288, 3.91, 7.25], [2.596, 6.413, 5.844], [4.727, 8.004, 14.36], [10.462, 9.365, 5.442], [7.92, 9.682, 9.941], [6.982, 0.121, 6.856], [5.647, 5.974, 12.692], [3.245, 5.096, 9.809], [2.14, 1.703, 5.732], [7.721, 5.395, 11.136], [6.521, 6.471, 11.474], [4.805, 9.402, 8.657], [7.857, 9.764, 5.788], [8.666, 3.669, 9.337], [3.488, 2.932, 19.779], [8.753, 5.523, 7.66], [1.642, 5.239, 5.246], [2.433, 2.363, 11.444], [5.622, 3.816, 5.982], [9.032, 7.354, 5.825], [8.516, 5.862, 6.096], [7.638, 1.315, 12.527], [4.952, 2.414, 6.33], [10.482, 0.288, 11.447], [9.152, 8.893, 6.254], [4.192, 6.049, 5.825], [2.104, 0.169, 5.18], [2.278, 7.878, 5.139], [9.487, 4.816, 5.235], [1.638, 3.788, 11.372], [0.387, 9.192, 11.676], [5.515, 5.344, 6.497], [2.284, 7.912, 8.221], [5.313, 9.456, 10.183], [2.138, 6.531, 7.399], [2.01, 1.713, 7.368], [8.915, 10.338, 8.878], [1.58, 8.122, 11.233], [2.524, 4.445, 16.034], [7.486, 3.892, 10.501], [3.814, 0.082, 8.248], [1.738, 9.137, 7.325], [0.421, 5.084, 9.426], [9.195, 0.738, 12.395], [5.43, 6.535, 10.286], [2.873, 1.935, 9.925], [6.73, 9.405, 10.957], [0.465, 4.179, 5.66], [3.65, 2.209, 5.383], [7.041, 7.995, 11.681], [7.287, 9.934, 23.816], [2.039, 2.923, 23.834], [7.581, 8.223, 19.798], [2.039, 9.928, 23.822], [4.482, 6.42, 23.883], [4.969, 6.544, 18.383], [5.911, 2.923, 22.342], [9.726, 2.927, 23.88], [7.286, 2.93, 23.81], [0.666, 9.928, 22.35], [9.728, 6.43, 23.874], [6.002, 4.433, 18.27], [9.029, 8.201, 18.196], [1.17, 7.677, 18.106], [8.686, 3.015, 19.563], [5.044, 6.061, 14.519], [7.467, 4.632, 19.757], [2.038, 6.43, 23.832], [4.482, 2.918, 23.878], [0.668, 2.929, 22.359], [1.124, 7.812, 16.072], [0.7, 4.84, 18.29], [10.051, 4.678, 22.064], [7.582, 1.324, 19.756], [2.075, 8.176, 21.87], [7.978, 9.744, 15.657], [6.654, 0.124, 12.004], [3.197, 4.206, 17.57], [7.323, 8.177, 21.865], [2.366, 8.125, 19.73], [10.05, 8.179, 22.058], [0.937, 6.46, 20.283], [2.078, 4.68, 21.877], [8.581, 8.178, 23.447], [3.331, 1.17, 23.455], [2.242, 1.21, 19.753], [8.438, 5.212, 17.78], [7.325, 4.686, 21.861], [4.914, 9.963, 18.405], [4.482, 9.92, 23.88], [6.497, 8.011, 17.999], [9.728, 9.928, 23.873], [8.578, 1.178, 23.444], [7.322, 1.179, 21.858], [3.524, 1.064, 17.976], [6.146, 6.468, 20.122], [10.05, 1.181, 22.06], [4.795, 1.171, 22.059], [0.898, 9.776, 20.056], [0.484, 9.735, 16.692], [4.8, 4.674, 22.067], [3.33, 8.17, 23.456], [1.016, 2.922, 20.282], [6.892, 4.507, 16.31], [8.578, 4.678, 23.447], [7.047, 0.922, 16.238], [5.912, 9.924, 22.348], [8.686, 10.007, 19.997], [3.387, 9.956, 19.924], [6.149, 9.816, 20.09], [2.075, 1.183, 21.87], [4.798, 8.172, 22.065], [8.662, 6.407, 20.086], [7.288, 6.429, 23.826], [3.614, 4.328, 14.774], [0.669, 6.429, 22.355], [5.917, 6.424, 22.353], [3.334, 4.671, 23.46], [2.135, 4.575, 19.712], [2.07, 9.143, 14.849], [3.832, 8.228, 18.153], [3.415, 6.231, 19.667], [3.614, 9.384, 13.64], [5.474, 10.224, 16.534], [5.047, 5.874, 16.544], [9.94, 3.047, 17.502], [3.872, 0.745, 14.342], [6.262, 2.943, 20.313], [6.157, 1.353, 18.321], [8.593, 0.854, 17.823], [4.687, 2.822, 18.153], [5.354, 2.575, 16.195], [1.295, 1.207, 11.862], [6.143, 4.211, 14.433], [8.022, 2.884, 16.22], [2.017, 5.987, 15.886], [9.81, 7.186, 15.89], [7.967, 7.919, 16.3], [10.072, 6.424, 18.658], [7.144, 6.383, 15.336], [6.891, 1.59, 13.994], [4.865, 2.635, 14.113], [2.11, 0.821, 16.068], [0.874, 1.228, 18.247], [10.083, 10.063, 18.456]]}, "structure_after_r2SCAN": {"cell_angstrom": [10.5, 10.5, 29.0], "elements": "Si O O Si O O O O O O O O O O Si O O O O Si O Si O Si O O O Si O O Si O Si Si O O O O O Si O O Si Si Si Si Si O O O O O O Si Si O O O Si Si Si Si O O O O O O Si Si O O O O Hf O O Hf Hf O O Hf O O O O O Hf Hf O O Hf Hf O O Hf O O O O O Hf O O O Hf Hf Hf O O Hf O O O Hf O O O O O O O O Hf O Hf Hf Hf Hf O O O O O O O O Hf Hf Hf Hf O O O Sn O O La O O O O Sn O O O O O O Sn Sn O O Sn La O Sn", "tags": "10011111001101001000000010101101100110010001010000011001001111001111100122122122222111111222112121112121222112121222112211221121211122121222111111111111111111111111111", "positions_angstrom": [[4.898, 5.148, 9.612], [6.033, 1.217, 6.154], [3.886, 8.082, 8.47], [1.691, 5.095, 10.474], [2.912, 8.658, 11.829], [1.273, 2.829, 15.778], [10.039, 0.46, 9.841], [5.889, 3.904, 10.106], [4.447, 2.524, 7.881], [1.002, 2.716, 5.117], [3.704, 2.337, 12.32], [7.612, 2.621, 11.596], [8.086, 0.843, 7.84], [1.494, 8.074, 9.589], [3.244, 1.565, 8.41], [6.092, 9.52, 7.686], [1.482, 6.429, 11.458], [9.304, 9.105, 7.889], [6.905, 5.936, 5.883], [1.547, 9.244, 5.721], [5.449, 5.414, 8.133], [9.769, 4.477, 8.35], [0.288, 3.91, 7.25], [2.596, 6.413, 5.844], [4.478, 7.638, 14.39], [10.462, 9.365, 5.442], [7.921, 9.575, 9.909], [6.982, 0.121, 6.856], [5.648, 5.863, 12.666], [3.257, 5.065, 9.832], [2.14, 1.703, 5.732], [7.746, 5.359, 11.146], [6.535, 6.419, 11.487], [4.805, 9.402, 8.657], [7.857, 9.764, 5.788], [8.675, 3.652, 9.336], [3.305, 2.511, 19.62], [8.753, 5.523, 7.66], [1.642, 5.239, 5.246], [2.369, 2.288, 11.414], [5.622, 3.816, 5.982], [9.032, 7.354, 5.825], [8.516, 5.862, 6.096], [7.61, 1.243, 12.488], [4.952, 2.414, 6.33], [10.436, 0.224, 11.433], [9.152, 8.893, 6.254], [4.192, 6.049, 5.825], [2.104, 0.169, 5.18], [2.278, 7.878, 5.139], [9.487, 4.816, 5.235], [1.637, 3.748, 11.387], [0.345, 9.133, 11.654], [5.515, 5.344, 6.497], [2.284, 7.912, 8.221], [5.302, 9.388, 10.178], [2.138, 6.531, 7.399], [2.01, 1.713, 7.368], [8.888, 10.314, 8.875], [1.536, 8.065, 11.2], [2.331, 4.08, 15.906], [7.503, 3.86, 10.508], [3.814, 0.082, 8.248], [1.738, 9.137, 7.325], [0.424, 5.062, 9.431], [9.166, 0.657, 12.406], [5.452, 6.503, 10.293], [2.8, 1.912, 9.896], [6.726, 9.332, 10.924], [0.465, 4.179, 5.66], [3.65, 2.209, 5.383], [7.02, 7.955, 11.718], [7.097, 9.5, 23.64], [1.849, 2.489, 23.657], [7.391, 7.804, 19.629], [1.849, 9.494, 23.645], [4.292, 5.986, 23.706], [4.787, 6.143, 18.232], [5.721, 2.489, 22.166], [9.536, 2.493, 23.703], [7.096, 2.496, 23.633], [0.476, 9.494, 22.173], [9.538, 5.996, 23.697], [5.826, 4.027, 18.135], [8.84, 7.796, 18.022], [0.972, 7.27, 17.927], [8.488, 2.591, 19.419], [4.858, 5.701, 14.411], [7.29, 4.214, 19.604], [1.849, 5.996, 23.656], [4.292, 2.484, 23.701], [0.478, 2.495, 22.182], [0.937, 7.445, 15.884], [0.527, 4.452, 18.113], [9.862, 4.244, 21.888], [7.386, 0.896, 19.594], [1.885, 7.742, 21.694], [7.819, 9.391, 15.458], [6.634, 0.106, 11.884], [3.016, 3.816, 17.434], [7.133, 7.743, 21.688], [2.18, 7.708, 19.55], [9.86, 7.745, 21.882], [0.746, 6.04, 20.104], [1.888, 4.246, 21.7], [8.391, 7.744, 23.27], [3.141, 0.736, 23.279], [2.057, 0.796, 19.576], [8.276, 4.812, 17.634], [7.135, 4.252, 21.684], [4.723, 9.557, 18.212], [4.292, 9.486, 23.704], [6.316, 7.599, 17.831], [9.538, 9.494, 23.696], [8.388, 0.744, 23.268], [7.132, 0.745, 21.682], [3.325, 0.67, 17.781], [5.96, 6.052, 19.958], [9.86, 0.747, 21.884], [4.605, 0.737, 21.882], [0.704, 9.351, 19.883], [0.285, 9.333, 16.54], [4.61, 4.24, 21.891], [3.141, 7.736, 23.279], [0.826, 2.507, 20.09], [6.742, 4.15, 16.184], [8.388, 4.244, 23.271], [6.893, 0.556, 16.086], [5.722, 9.49, 22.171], [8.5, 9.582, 19.839], [3.195, 9.552, 19.735], [5.955, 9.392, 19.907], [1.885, 0.749, 21.694], [4.609, 7.738, 21.888], [8.484, 6.0, 19.925], [7.098, 5.995, 23.65], [3.433, 3.954, 14.666], [0.479, 5.995, 22.179], [5.727, 5.99, 22.176], [3.144, 4.237, 23.284], [1.955, 4.162, 19.54], [1.9, 8.814, 14.69], [3.644, 7.816, 17.983], [3.224, 5.822, 19.506], [3.54, 9.104, 13.625], [5.323, 9.838, 16.353], [4.905, 5.457, 16.41], [9.762, 2.651, 17.39], [3.718, 0.481, 14.254], [6.065, 2.518, 20.135], [5.957, 0.941, 18.168], [8.396, 0.434, 17.674], [4.512, 2.423, 18.007], [5.228, 2.249, 16.082], [1.226, 1.16, 11.839], [5.981, 3.891, 14.281], [7.865, 2.517, 16.116], [1.846, 5.625, 15.747], [9.628, 6.856, 15.656], [7.797, 7.572, 16.112], [9.889, 6.023, 18.493], [6.977, 6.021, 15.213], [6.815, 1.356, 13.948], [4.729, 2.327, 14.045], [1.831, 0.481, 15.882], [0.672, 0.809, 18.084], [9.889, 9.646, 18.3]]}, "run_times": ["melt and quench of 2 cells with the learned potential PET-MAD, 64 runs (167 atoms): 2,199 to 6,487 s each on 4 vCPUs (AMD EPYC, Intel Xeon).", "r²SCAN relaxation, 127 runs (167 atoms): 126 to 1,233 s each on 16 vCPUs (AMD EPYC, Intel Xeon).", "HSE06 single point, 4 runs (167 atoms): 661 to 1,401 s each on 16 vCPUs (AMD EPYC, Intel Xeon)."]}